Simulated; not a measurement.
{"formula": "Ca2PdZn2P3", "space_group": "P6_3/mmc", "property": "band gap", "method": {"name": "HSE06, without phonons or spin–orbit coupling", "program": "dft", "known_error": "In our tests HSE06 closed several narrow gaps, of up to 0.3 eV, and an optical one of 0.75 eV. A zero can also be false where the real crystal has a lower symmetry."}, "values": {"band_gap_eV": 0.0}, "structure": {"cell": {"a": 4.04, "c": 21.95}, "sites": [["Ca", "4e", 0, 0, 0.1551], ["Pd", "2c", "1/3", "2/3", 0.25], ["Zn", "4f", "1/3", "2/3", 0.5413], ["P", "2d", "1/3", "2/3", 0.75], ["P", "4f", "1/3", "2/3", 0.073]], "relaxed_in": "r²SCAN", "starting_structure": "a calculated one, made by putting other elements into a structure from the Materials Project or the Crystallography Open Database and relaxing it with the learned potential PET-OMat"}, "ground_state": {"method": "r²SCAN", "program": "dft", "energy_above_hull_meV_per_atom": 12, "band_gap_eV": 0.0, "magnetic_order": "none"}, "run_times": {"this_property": ["HSE06 single point with band energies (16 atoms, 98 k-points, bands at 5 k-points): 47 s on 16 vCPUs (AMD EPYC)."]}}